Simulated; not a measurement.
{"formula": "AlRhCl6", "space_group": "C2", "property": "refractive index and optical absorption", "method": {"name": "r²SCAN+rVV10 by independent particles, moved to HSE06's gap, without excitons, local fields, phonons or spin–orbit coupling", "program": "dft", "known_error": "In our tests on 54 crystals with direct gaps over 1.2 eV, it missed the refractive index measured below the gap by 3% on average, while Abbe numbers were about a quarter too high, and absorption near the edge was often only half the measured."}, "notes": ["Local fields would lower the index and the absorption most for light polarised perpendicular to its layers. In our tests on four layered semiconductors, that index less the one within the layers was 0.2 to 0.6 too high, so a large birefringence may be half the real one, and a small one many times too small or of the wrong sign.", "If this gap lies between the filled and the empty d levels of Rh, excitations within that shell can absorb light far below it.", "The onsets share the error of HSE06's gap. In our tests on 13 compounds of Ru, Rh or Os without moments, to which it gave under 2.3 eV, HSE06's gap was always wider than the measured one, by 0.35 eV on average.", "Coordinates of k are in the reciprocal axes of the conventional cell.", "The remaining notes are on the crystal's structure and ground state.", "In our tests on compounds of Rh, Ir, Pd, Pt or Au with oxygen or a halogen, the gap in r²SCAN+rVV10 was typically 30 to 50% narrower than HSE06's, which may itself be too wide."], "values": {"refractive_index_at_long_wavelengths": 2.01, "electronic_permittivity": 4.04, "refractive_index_at_589_nm": 2.08, "refractive_index_at_589_nm_by_polarisation": {"perpendicular to the ab plane": 2.0, "along a": 2.12, "along b": 2.12}, "birefringence_at_long_wavelengths": 0.103, "birefringence_at_589_nm": 0.126, "abbe_number": 18, "onset_of_direct_absorption_at_1_per_μm_eV": 3.62, "onset_above_band_gap_eV": 0.15, "onset_of_direct_absorption_at_10_per_μm_eV": 3.72, "direct_absorption_at_589_nm_per_μm": 0, "efficiency_of_an_ideal_solar_cell_0.5_μm_thick_by_direct_absorption_percent": 0.8}, "structure": {"cell": {"a": 5.937, "b": 10.276, "c": 6.058, "beta": 108.34}, "sites": [["Al", "2a", 0, 0, 0], ["Rh", "2a", 0, 0.3333, 0], ["Cl", "4c", 0.2197, 0.1652, 0.2311], ["Cl", "4c", 0.2483, 0.991, 0.7711], ["Cl", "4c", 0.248, 0.8439, 0.2292]], "relaxed_in": "r²SCAN+rVV10", "starting_structure": "a calculated one from the Open Quantum Materials Database"}, "ground_state": {"method": "r²SCAN+rVV10", "program": "dft", "energy_above_hull_meV_per_atom": 0, "magnetic_order": "none"}, "notes_on_the_results": {"notes": ["Every transition is moved up by 1.32 eV, which makes the least direct gap 3.54 eV, as in HSE06. The band gap in HSE06 is 3.47 eV, and without phonons nothing is absorbed between the two.", "The transition across r²SCAN+rVV10's least direct gap, at the zone-boundary point k = (0.5, 0.5, 0), is forbidden or nearly so: its Kane energy 2|p|²/m is under 0.01 eV. The first transition at that point whose mean Kane energy is 1 eV or more lies 1.38 eV higher.", "The polarisations' onsets lie close together: their spread, from where one reaches 1 per μm to where all do, is 0.04 eV.", "Up to 11 eV, the mean ε₂, smoothed by 0.1 eV, has 5 peaks, of which the lowest in energy and the most prominent are 2.6 at 3.9 eV, 5.3 at 5.0 eV, 5.2 at 5.7 eV and 3.5 at 6.8 eV."]}, "run_times": {"this_property": ["HSE06 single point with band energies (8 atoms, 63 k-points, bands at 8 k-points): 14 s on 16 vCPUs (AMD EPYC).", "r²SCAN+rVV10 single point with independent-particle optics (8 atoms, 96 k-points, 24-point k-mesh for the optics, 70 bands, k·p interpolation between the k-points): 29 s on 4 vCPUs (AMD EPYC).", "r²SCAN+rVV10 single point with independent-particle optics (8 atoms, 96 k-points, 1 k-point for the optics, 19 empty bands): 26 s on 4 vCPUs (Intel Xeon).", "Together these used 7.4 vCPU-minutes."]}}